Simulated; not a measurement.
{"formula": "Ca2LaAgSe4", "space_group": "P2/m", "property": "dielectric response", "method": {"name": "r²SCAN perturbation theory for the field, and r²SCAN+rVV10 finite displacements for the vibrations, at 0 K", "program": "dft", "known_error": "In our tests against measurements, in r²SCAN, electronic permittivities over 5, in transition metals' compounds, were typically 16% too high (12 crystals)."}, "notes": ["In our tests on crystals that have gaps under 1.5 eV and no Pb or Bi, the electronic permittivity was up to 40% off.", "The indices and the reflectance, at normal incidence, hold well below the gap and above the vibrations, and the polarisability is by Clausius and Mossotti's relation. A single permittivity is a mean over directions, and the single index and the reflectance follow from the mean electronic permittivity. The principal indices are listed lowest first, and the birefringence is their spread.", "Tensors have x along a and y in the plane of a and b, and a Born tensor is that of the atom at its site's listed position, with a row for each direction of the field. An element's sites are numbered in the structure's order.", "The listed frequencies are harmonic, at Γ and transverse, with each degenerate set given once. Stability away from Γ wasn't calculated.", "The remaining notes are on the crystal's structure and ground state.", "r²SCAN+rVV10 puts Cu's and Ag's filled d levels too high, so such a compound's gap is typically 0.6 to 1.1 eV too narrow, and can close."], "caution": "Some of these results are doubtful; see the notes after them.", "values": {"static_permittivity": null, "electronic_permittivity": 6.25, "ionic_permittivity": null, "refractive_index": 2.5, "principal_refractive_indices": [2.475, 2.504, 2.52], "birefringence": 0.046, "reflectance_below_the_gap": 0.184, "electronic_polarisability_Å3_per_formula_unit": 31.7, "static_permittivity_tensor": null, "electronic_permittivity_tensor": [[6.24, 0, -0.11], [0, 6.27, 0], [-0.11, 0, 6.23]], "born_charges_e": [{"site": "Ag", "mean": 1.44, "tensor": [[1.39, 0, 0.14], [0, 1.58, 0], [0.11, 0, 1.35]]}, {"site": "Ca1", "mean": 2.61, "tensor": [[2.71, 0, -0.08], [0, 2.35, 0], [-0.08, 0, 2.78]]}, {"site": "Ca2", "mean": 2.27, "tensor": [[1.87, 0, -0.05], [0, 2.34, 0], [0.02, 0, 2.61]]}, {"site": "La", "mean": 4.03, "tensor": [[4.09, 0, -0.45], [0, 4.21, 0], [-0.42, 0, 3.79]]}, {"site": "Se1", "mean": -2.58, "tensor": [[-2.18, 0, -0.32], [0, -2.96, 0], [-0.3, 0, -2.61]]}, {"site": "Se2", "mean": -2.6, "tensor": [[-2.85, 0, 0.54], [0, -2.28, 0], [0.49, 0, -2.66]]}], "infrared_active_frequencies_cm-1": [12, 23, 37, 66, 76, 100, 119, 136, 158, 167, 178, 184, 194, 211, 238], "permittivity_that_each_adds": null, "other_optical_frequencies_cm-1": [89, 94, 139, 141, 144, 179], "highest_polar_longitudinal_frequency_cm-1": 266}, "structure": {"cell": {"a": 7.123, "b": 4.244, "c": 7.33, "beta": 109.55}, "sites": [["Ag", "1a", 0, 0, 0], ["Ca", "1f", 0, 0.5, 0.5], ["Ca", "1g", 0.5, 0, 0.5], ["La", "1e", 0.5, 0.5, 0], ["Se", "2m", 0.2476, 0, 0.744], ["Se", "2n", 0.2478, 0.5, 0.251]], "relaxed_in": "r²SCAN+rVV10", "starting_structure": "a calculated one from the Alexandria database"}, "ground_state": {"method": "r²SCAN+rVV10", "program": "dft", "energy_above_hull_meV_per_atom": 77, "magnetic_order": "none"}, "notes_on_the_results": {"notes": ["The static permittivity is too unsure to count as a result. A polar vibration, at 12 cm⁻¹, is too near zero to tell whether the crystal would distort, since for such a vibration a real frequency under 20 cm⁻¹ can't be told from an imaginary one. As calculated, the static permittivity would be 39.9 along b, and from 16.2 to 23.5 in the plane of a and c, with a mean of 26.5. The polar vibrations' mean frequency, weighted by what each adds and taken over inverse squares, is only roughly 18 cm⁻¹.", "The lowest optical vibration's kinetic energy is 81% Ag, and the highest one's 87% Ca.", "The structure's symmetry forbids piezoelectricity."]}, "run_times": {"this_property": ["r²SCAN+rVV10 finite-difference Γ-point phonons with their ground state (8 atoms, 80 k-points): 65 s on 16 vCPUs (Intel Xeon).", "r²SCAN DFPT permittivity and Born charges with their ground state (8 atoms, 80 k-points, further k-points of its own for the field's response): 87 s on 16 vCPUs (Intel Xeon).", "Together these used 41 vCPU-minutes."]}}